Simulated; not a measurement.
{"property": "binding of a point defect to a dislocation", "host": "AlP", "host_structure": "zinc-blende", "dislocation": "30° Shockley partial", "burgers_vector": "1/6⟨112⟩, 2.24 Å long", "line": "⟨110⟩", "glide_plane": "{111}", "core": "Al core", "form": "glide set, with its core atoms paired along the line", "defect": "interstitial Ni", "series": ["Interstitials at the 30° Shockley partial (Al core) in AlP, by defect", "Interstitial Ni at the dislocations of AlP, by dislocation"], "definition": "The defect's energy in the perfect crystal less that at its best place found at the core, each over the same cell without it, so that a positive value means attraction. The defect is defined by the atoms added and removed, and may take any shape. The main value has the Fermi level 55% of the way up each method's own gap, which is about as near to the middle as the clean cores stay neutral in HSE06, and on each side the charge that HSE06 makes stable there, among those found. The cores' own bands keep their filling.", "cell": "A periodic cell of 576 atoms, 15.5 Å long along the line, has two straight dislocations of opposite sign, joined by a ribbon of intrinsic stacking fault. Each lies 19 Å from the nearest other, and the cell was strained to cancel its mean stress, except along the line. The two cores are chemically unlike, and can carry opposite charges, which shifts each one's electrostatic potential. One dislocation takes the defect.", "method": "Plane-wave PAW DFT in our DFT code, at 0 K, with no vibrations or spin–orbit coupling. Every run has a cutoff of 330 eV (the middle of its fade, and below the program's default for many elements) and Gaussian smearing of 0.01 eV. r²SCAN relaxed the structures, at its own lattice. The values in HSE06 and a dielectric-dependent r²SCAN hybrid (13.6% exact exchange, which is 1/ε∞ in r²SCAN) are single points on those. Each supercell's energy follows our DFT code's search for lower electronic states, magnetic ones included. The reference is a perfect supercell of 576 atoms with the same length along the line. Forces are under 0.02 eV/Å, at the k-point (¼, ¼, ¼). Charged cells have Kumagai and Oba's correction, with r²SCAN's static permittivity (a mean of 9.5), and the two cells are aligned by the potential at the atoms farthest from the cores. A charge counts only where our own test finds its carriers bound to the defect, and not spread through the cell or along a core. A carrier that only a hybrid's own relaxation would trap is missed.", "search": "At the core the learned potential PET-OMat made 96 relaxations, from unlike hollows and other places and from random leaps. At each charge of the main search another learned potential relaxed 76 starts. In 256 more in all, the interstitial had changed places with a near atom. DFT relaxed 27 structures: the lowest of those, and at other charges its own lowest. The perfect crystal was searched likewise, with 8 in DFT.", "known_errors": "This kind of calculation missed its small check against measurements. In Si, r²SCAN binds neutral O 44% and neutral B 90% more strongly than measured, and neutral Au 53% more weakly, though measurements average over sites. A weaker check of sites, mostly against images of nitride alloys, passed with 9 of 10: in eight cases in GaN, AlN and diamond (four from one experiment) r²SCAN puts the solute on the observed side of the core, as its size alone would, and in GaN it picks the dislocation that gathers more Al, but not the one that gathers more Mg. Binding energies in other hosts, and the charge levels, are unchecked. In 15 repeats, a cell with 1.8 times the atoms changed r²SCAN's binding by 0.025 eV (3%) on average, and by up to 0.08 eV (20%) for a charged dopant in GaAs. In 5, a longer line changed it by 0.016 eV (1%) on average. In 29 random cases, two searches from different seeds, one twice as wide and neither with exchanges of atoms, gave main values within 0.05 eV in 25. For a vacancy and an interstitial in SiC they differed by 0.6 and 0.7 eV (19 and 66%). In 6 cases the energy at some charge differed by over 0.1 eV, so the other charges and the levels are less sure. On 67 bindings in 14 semiconductors, r²SCAN in VASP differed by 0.024 eV (2%) on average, and at most by 0.18 eV (43%), for Cu in InP. That leaves out five in which VASP ended in another spin state, and those in which it gave no value. In 58 tests of r²SCAN, PBEsol and RPBE on small cells, these settings gave forces within 0.5% of those at 600 eV with the default cores.", "doubts": ["A charged defect's binding here includes the electrostatic potential of a charged line, which depends on the distance to the other core, and in a real crystal on its screening.", "Some of these results are doubtful; see the notes after them."], "charge": {"at_the_core": 1, "in_the_perfect_crystal": 0}, "binding_energy_eV": {"r²SCAN": 0.49, "HSE06": 0.52, "dielectric-dependent r²SCAN hybrid": 0.57}, "agreement": "All find attraction. They span 0.08 eV, or 15% of their mean size.", "by_charge": {"+3": {"r²SCAN at the core": "3 P + 4 Al at 2.22–2.47 Å, 1.0 μB, but not stable while the clean core is neutral, so the core itself may hold these carriers", "r²SCAN in the perfect crystal": "not calculated"}, "+2": {"r²SCAN at the core": "3 P + 4 Al at 2.20–2.48 Å, 0.0 μB, but not stable while the clean core is neutral, so the core itself may hold these carriers", "r²SCAN in the perfect crystal": "4 P + 6 Al at 2.30–2.87 Å, 2.0 μB, and metastable, as freeing carriers to a band gains 0.14 eV"}, "+1": {"r²SCAN at the core": "3 P + 5 Al at 2.27–2.79 Å, 1.0 μB", "r²SCAN in the perfect crystal": "4 P + 6 Al at 2.35–2.84 Å, 1.0 μB", "binding_eV": {"r²SCAN": 1.1, "HSE06": 0.67}}, "0": {"r²SCAN at the core": "3 P + 4 Al at 2.24–2.50 Å, 0.0 μB", "r²SCAN in the perfect crystal": "4 P + 6 Al at 2.38–2.75 Å, 0.0 μB", "binding_eV": {"r²SCAN": 0.4, "HSE06": 0.35}}, "−2": {"r²SCAN at the core": "changes the other dislocation's bonds, probably by passing carriers to it", "r²SCAN in the perfect crystal": "not calculated"}}, "charge_levels": {"about": "Transitions between the charges that count, in eV above the perfect crystal's valence edge, so with no shallow, hydrogen-like ones. HSE06 has only the charges that r²SCAN makes stable, or nearly so, in or near its gap, at the core or in the crystal. The core's are given only within the window in which the clean core stays neutral, as judged by the clean array's bands and by opening a bond to trap two carriers. Here it's narrowed by a deeper trap, which separate runs found by relaxing a guest's charged form without the guest.", "r²SCAN": {"crystal's_gap": 1.92, "in_the_perfect_crystal": {"+1/0": 0.45}, "window": [1.04, 1.85], "at_the_core": {"+1/0": 1.14}, "binding_eV_with_the_Fermi_level_at_the_window's_ends": [0.51, 0.4]}, "HSE06": {"crystal's_gap": 2.28, "in_the_perfect_crystal": {"+1/0": 1.11}, "window": [1.26, 2.28], "at_the_core": {"+1/0": 1.43}, "binding_eV_with_the_Fermi_level_at_the_window's_ends": [0.52, 0.35]}}, "by_place": {"about": "r²SCAN's binding at each unlike place that it relaxed, with the charge 0 there and in the perfect crystal.", "columns": ["x from the core's middle (Å)", "y", "the clean site's volume (% over the crystal's)", "nearest atoms", "binding (eV)"], "rows": [[-1.2, -1.1, 1.9, "3 P + 4 Al at 2.24–2.50 Å", 0.4], [0.0, -1.4, 3.7, "3 P + 3 Al at 2.24–2.48 Å", 0.39], [1.0, 2.4, 0.1, "3 P + 5 Al at 2.25–2.65 Å", 0.32], [-4.0, -1.0, 0.5, "4 P + 4 Al at 2.28–2.67 Å", 0.13], [-1.4, 1.5, -1.2, "4 Al + 3 P at 2.21–2.41 Å", 0.0]]}, "structures_in_r²SCAN": {"about": "Of the main states. Atoms are given in Å from the guest, with z along the line, and at the core y normal to {111}. The crystal's nearest neighbours are 2.37 Å apart. An interstitial's clean site is the six nearest atoms of the clean cell. A Löwdin charge depends on its basis, and suits only a comparison of the two places.", "clean_core": {"period_ang": 7.75, "in_7.75_ang_of_line": {"rings_of_3_4_5_or_7_atoms": {"5": 3}, "atoms_without_their_four_usual_neighbours": {"Al bonded to 1 Al and 3 P": 2}}, "shortest_and_longest_bonds_ang": {"Al–P": [2.32, 2.46], "Al–Al": [2.59, 2.59]}, "least_and_greatest_bond_angle_deg": [87, 127]}, "at_the_core": {"ang_from_the_core's_middle": 2.5, "side": "the extra half-plane's (compressed)", "clean_site's_Voronoi_volume_percent_over_the_crystal's": 0.1, "electron's_potential_energy_at_the_clean_site_over_the_far_atoms'_eV": 0.55, "nearest_atoms": "3 P + 5 Al at 2.27–2.79 Å", "host_atoms_that_moved_over_0.3_bonds": 0, "Lowdin_charge_e": 0.57, "moment_added_to_the_cell_muB": 1.0, "guest's_Hirshfeld_moment_muB": 0.32, "charge_correction_eV": 0.08, "atoms": ["Ni 0.00 0.00 0.00", "P -0.96 0.58 -1.97", "P -0.92 0.56 2.03", "P 2.32 0.37 -0.18", "Al -0.88 -1.71 -1.49", "Al -0.90 -1.73 1.46", "Al -2.07 1.33 0.07", "Al 1.32 1.28 1.84", "Al 1.29 1.26 -2.13", "Al 2.16 -2.02 -0.41", "P 1.13 -2.86 1.56", "P 1.00 -2.81 -2.37", "P -2.05 3.66 0.04", "P -4.21 0.38 0.21"]}, "in_the_perfect_crystal": {"nearest_atoms": "4 P + 6 Al at 2.38–2.75 Å", "host_atoms_that_moved_over_0.3_bonds": 0, "Lowdin_charge_e": 0.54, "moment_added_to_the_cell_muB": 0.0, "relaxation_volume_from_the_cell's_pressure_ang3": -1.0, "atoms": ["Ni 0.00 0.00 0.00", "P -1.13 0.78 -1.94", "P 2.25 0.78 0.01", "P -1.12 0.78 1.95", "P 0.00 -2.40 0.01", "Al 1.12 1.57 -1.93", "Al -2.24 1.57 0.00", "Al 1.12 1.57 1.94", "Al -1.12 -1.60 -1.93", "Al 2.24 -1.60 0.00", "Al -1.12 -1.60 1.94"]}}, "notes_on_the_results": {"doubts": ["In HSE06 the clean cell would itself take up charge at that Fermi level, so the neutral line isn't the true reference there."]}, "run_times": ["r²SCAN relaxation of the host alone in the dipole's cell, with a search for lower electronic states, in our DFT code (576 atoms): 26 s on one H100.", "a search of a defect's sites and shapes, with the learned potential PET-OMat, 2 runs (576 atoms): 243 to 490 s each on 16 vCPUs (AMD EPYC 9755).", "r²SCAN relaxation of the defect in the dipole's cell, with a search for lower electronic states, in our DFT code, 27 runs (577 atoms): 44 to 191 s each on one H100.", "relaxations with a learned potential, and not DFT, 16 runs (577 atoms): 4 to 23 s each on one shared H100.", "r²SCAN relaxation of the host after the guest has left, in the dipole's cell, with a search for lower electronic states, in our DFT code, 4 runs (576 atoms): 26 to 41 s each on one H100.", "HSE06 single point of the defect in the dipole's cell, with a search for lower electronic states, in our DFT code, 4 runs (577 atoms): 64 to 127 s each on one H100.", "HSE06 single point of the host alone in the dipole's cell, with a search for lower electronic states, in our DFT code (576 atoms): 45 s on one H100.", "r²SCAN relaxation of carriers that the clean core traps, in the dipole's cell, with a search for lower electronic states, in our DFT code, 2 runs (576 atoms): 24 to 43 s each on one H100.", "HSE06 single point of carriers that the clean core traps, in the dipole's cell, with a search for lower electronic states, in our DFT code (576 atoms): 45 s on one H100.", "dielectric-dependent r²SCAN hybrid single point of the defect in the dipole's cell, with a search for lower electronic states, in our DFT code (577 atoms): 96 s on one H100.", "dielectric-dependent r²SCAN hybrid single point of the host alone in the dipole's cell, with a search for lower electronic states, in our DFT code (576 atoms): 65 s on one H100.", "r²SCAN relaxation of the host alone in the perfect supercell, with a search for lower electronic states, in our DFT code (576 atoms): 24 s on one H100.", "r²SCAN relaxation of the defect in the perfect supercell, with a search for lower electronic states, in our DFT code, 8 runs (577 atoms): 37 to 111 s each on one H100.", "HSE06 single point of the defect in the perfect supercell, with a search for lower electronic states, in our DFT code, 3 runs (577 atoms): 64 to 316 s each on one H100.", "HSE06 single point of the host alone in the perfect supercell, with a search for lower electronic states, in our DFT code (576 atoms): 44 s on one H100.", "dielectric-dependent r²SCAN hybrid single point of the defect in the perfect supercell, with a search for lower electronic states, in our DFT code (577 atoms): 83 s on one H100.", "dielectric-dependent r²SCAN hybrid single point of the host alone in the perfect supercell, with a search for lower electronic states, in our DFT code (576 atoms): 68 s on one H100."]}